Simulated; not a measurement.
{"reaction": "ReO3(OH) → ReO3 + OH", "what": "Loss of OH from hydroxotrioxorhenium as a radical, in the gas", "ligands": {"OH": "hydroxo"}, "about": "Each species is calculated as one uncharged molecule in vacuum, in its lowest form found, whatever its form in a real solid, liquid or vapour. Molecules are chosen to fill series, and some have never been made.", "series": ["Loss of X from ReO3X as a radical, in the gas"], "method": {"program": "The DFT code, in Gaussian basis sets, with all electrons and scalar relativity (X2C).", "structures": "Shapes, conformers and spins were searched with the learned potential OrbMol-v2. The lowest few of each spin were then relaxed in PBE0-D3(BJ), which also gave the harmonic vibrations. That used x2c-TZVPPall on C and H, and the energies' basis on other atoms.", "energies": "Single points on those structures, each with a search for lower electronic states, in x2c-TZVPPall (quadruple zeta from K on) with added diffuse functions, and with no counterpoise correction. Open shells are unrestricted, and so is a singlet where that lowers it. Each species has the spin that is lowest in ωB97M-V, which is the main method. ωB97M(2) is a double hybrid. Its second-order term can fail badly for a partly filled d shell, above all in the first row.", "CCSD(T)": "On restricted Hartree–Fock orbitals, in x2c-TZVPPall, plus MP2's change on going to x2c-QZVPPall with added diffuse functions. Hf to Hg instead have cc-pwCVTZ-PP and cc-pwCVQZ-PP, with core potentials. The valence is correlated, with any shells just under it, and the rest is frozen. It isn't extrapolated to a complete basis.", "thermal_terms": "An ideal gas at 1 bar, of rigid rotors with PBE0-D3(BJ)'s unscaled harmonic vibrations. The entropy of modes under about 100 cm⁻¹ is damped by Grimme's formula. Only one conformer counts, so entropies and free energies of floppy molecules are rough. All the methods share these terms, and the spin–orbit shift.", "charges_and_bond_orders": "Intrinsic charges and spin populations come from the DFT code's own form of intrinsic atomic orbitals, and bond orders are Wiberg–Mayer indices in similar orbitals.", "spin_orbit_coupling": "Its shift is that of self-consistent two-component PBE0, in a triple-zeta basis with spin–orbit core potentials on heavy atoms. A light degenerate radical has its first-order lowering instead, and a free F, Cl or Br atom has its hydride's shift plus that lowering (an atom's from the DFT code's built-in PBE atom)."}, "check_against_measurements": "This reaction counts as unchecked, as the check had too few cases like it. On 30 measured transition metals' bond enthalpies (nearly all to F, Cl or methyl, and none of them to Zr or Hf), ωB97M-V is off by a mean of 18 kJ/mol (4.8%), and passes the marks that were set beforehand.", "check_of_the_search": "Of 139 random reactions that were searched again, with 2.5 times the effort and other random starts, 0 of 263 species and 2 of 32 saddles came out over 4 kJ/mol lower. The largest fall in a barrier was 41 kJ/mol (13%). The reaction enthalpies moved by a mean of 0.1 kJ/mol (0.04%). That leaves out 1 whose repeat hadn't ended.", "products_less_reactants": {"enthalpy_at_298_K_kJ_per_mol": {"ωB97M-V": 431.6, "PBE0-D3(BJ)": 437.1, "r²SCAN-D4": 451.0, "ωB97M(2)": 443.9, "CCSD(T)": 436.6}, "agreement": "The 5 values agree on its sign. They span 19 kJ/mol, or 4% of ωB97M-V's.", "its_parts_kJ_per_mol": {"ωB97M-V electronic energy": 444.2, "spin–orbit shift": -3.0, "PBE0-D3(BJ) zero-point energy": -14.7, "heating to 298 K": 5.2}, "PBE0-D3(BJ)_entropy_at_298_K_J_per_mol_K": 152, "ωB97M-V_Gibbs_energy_at_1_bar_kJ_per_mol": {"298 K": 386, "500 K": 356, "700 K": 326}, "D3(BJ)_dispersion's_part_of_PBE0's_value_kJ_per_mol": 4.2}, "the_broken_bond_in_PBE0-D3(BJ)": {"ligand": "OH", "distances_Å": {"Re–O": 1.857}, "bond_order": 0.82, "relaxed_force_constant_N_per_m": 467, "ligand's_intrinsic_charge_e": -0.34, "ligand's_Bader_charge_e": -0.49, "electronic_energy_to_part_the_unrelaxed_fragments_kJ_per_mol": 463, "their_relaxation_afterwards_kJ_per_mol": {"the rest": -13, "the ligand": 0}}, "ceilings_on_the_rate": {"method": "A rough ceiling, as no path was searched: the equilibrium constant, times the rate at which the two products would rejoin if every collision of hard spheres 5 Å across did so, and at most kT/h. A barrier to rejoining, a change of spin or the need to line up makes the real rate lower, perhaps by powers of ten. It's the forward rate alone, in the high-pressure limit, so a small molecule at a reactor's pressure can be far slower, and a surface far faster. The rates aren't checked against measurements, and an error of 10 kJ/mol changes one 8-fold at 300 °C. The methods share their entropies, whose error can be tenfold too, and isn't in the spread.", "200 °C": {"log10_of_the_rate_per_s": {"ωB97M-V": -29.7, "PBE0-D3(BJ)": -30.3, "r²SCAN-D4": -31.9, "ωB97M(2)": -31.1, "CCSD(T)": -30.3}, "spread_across_methods_in_powers_of_ten": 2.1, "in_ωB97M-V": {"set_by": "the products' parting", "ΔH_kJ_per_mol": 431, "log10_of_the_prefactor_of_exp(−ΔH/RT)_per_s": 17.9}}, "300 °C": {"log10_of_the_rate_per_s": {"ωB97M-V": -21.5, "PBE0-D3(BJ)": -22.0, "r²SCAN-D4": -23.2, "ωB97M(2)": -22.6, "CCSD(T)": -21.9}, "spread_across_methods_in_powers_of_ten": 1.8, "in_ωB97M-V": {"set_by": "the products' parting", "ΔH_kJ_per_mol": 431, "log10_of_the_prefactor_of_exp(−ΔH/RT)_per_s": 17.8}}, "400 °C": {"log10_of_the_rate_per_s": {"ωB97M-V": -15.7, "PBE0-D3(BJ)": -16.1, "r²SCAN-D4": -17.2, "ωB97M(2)": -16.6, "CCSD(T)": -16.1}, "spread_across_methods_in_powers_of_ten": 1.5, "in_ωB97M-V": {"set_by": "the products' parting", "ΔH_kJ_per_mol": 430, "log10_of_the_prefactor_of_exp(−ΔH/RT)_per_s": 17.7}}}, "species": [{"species": "ReO3(OH)", "name": "hydroxotrioxorhenium", "formula": "HO4Re", "spin": "singlet", "starts_relaxed": {"by the learned potential": 24, "by DFT, until clearly higher": 3}, "in_PBE0-D3(BJ)": {"bonds_to_the_centre": [{"ligand": "O", "count": 3, "distances_Å": {"Re–O": 1.689}, "bond_order": 1.6, "relaxed_force_constant_N_per_m": 931, "ligand's_intrinsic_charge_e": -0.59}, {"ligand": "OH", "count": 1, "distances_Å": {"Re–O": 1.857}, "bond_order": 0.82, "relaxed_force_constant_N_per_m": 467, "ligand's_intrinsic_charge_e": -0.34}], "angles_degrees": {"O–Re–O": [107, 109, 110]}, "centre's_charge_e": {"intrinsic": 2.11, "Bader": 2.95}, "dipole_moment_D": 3.23, "highest_filled_level_eV": -9.75, "orbital_gap_eV": 6.86, "zero_point_energy_kJ_per_mol": 61.0, "entropy_at_298_K_J_per_mol_K": 331, "strongest_harmonic_infrared_bands_[cm⁻¹,km/mol]": [[144, 123], [705, 226], [1030, 373], [1078, 24], [3872, 237]], "atoms_Å": "Re 0.000 0.000 0.000; O -0.321 -1.329 -0.992; O -1.431 0.871 0.212; O 0.587 -0.521 1.494; O 1.309 1.077 -0.760; H 1.178 1.482 -1.623"}}, {"species": "ReO3", "name": "rhenium trioxide", "formula": "O3Re", "spin": "doublet", "⟨S²⟩_in_ωB97M-V": 0.754, "starts_relaxed": {"by the learned potential": 16, "by DFT, until clearly higher": 5}, "in_PBE0-D3(BJ)": {"bonds_to_the_centre": [{"ligand": "O", "count": 3, "distances_Å": {"Re–O": 1.691}, "bond_order": 1.67, "relaxed_force_constant_N_per_m": 907, "ligand's_intrinsic_charge_e": -0.6}], "angles_degrees": {"O–Re–O": [115]}, "centre's_charge_e": {"intrinsic": 1.79, "Bader": 2.48}, "centre's_intrinsic_spin_population": 0.97, "dipole_moment_D": 1.92, "highest_filled_level_eV": -8.9, "orbital_gap_eV": 3.92, "zero_point_energy_kJ_per_mol": 23.7, "entropy_at_298_K_J_per_mol_K": 299, "strongest_harmonic_infrared_bands_[cm⁻¹,km/mol]": [[189, 18], [332, 2], [1021, 354], [1072, 7]], "atoms_Å": "Re 0.000 0.000 0.000; O 0.429 0.712 -1.473; O 1.288 -0.631 0.896; O -1.385 -0.969 -0.046"}}, {"species": "OH", "name": "hydroxyl radical", "formula": "HO", "smiles": "[OH]", "spin": "doublet", "⟨S²⟩_in_ωB97M-V": 0.753}], "run_times": ["search over shapes, conformers and spins, with the learned potential OrbMol-v2, 3 runs (2 to 6 atoms): 14 to 26 s each on 4 vCPUs (AMD EPYC, Intel Xeon).", "PBE0-D3(BJ) relaxations and vibrations, in the DFT code, 3 runs (2 to 6 atoms): 5 to 390 s each on 4 vCPUs (AMD EPYC).", "single points in four functionals, with PBE0's charges and bond orders, in the DFT code, 3 runs (2 to 6 atoms): 8 to 70 s each on 4 vCPUs (AMD EPYC).", "PBE0 single points without and with spin–orbit coupling, in the DFT code, 3 runs (2 to 6 atoms): 4 to 11 s each on 4 vCPUs (AMD EPYC).", "CCSD(T) in a triple-zeta basis, and MP2 in a quadruple-zeta one, in the DFT code, 2 runs (4 to 6 atoms): 52 to 109 s each on 8 vCPUs (AMD EPYC).", "CCSD(T) in a triple-zeta basis, and MP2 in a quadruple-zeta one, in the DFT code (2 atoms): 3 s on 4 vCPUs (AMD EPYC).", "PBE0-D3(BJ) single points of the two unrelaxed fragments, in the DFT code (4 atoms): 11 s on 4 vCPUs (AMD EPYC)."]}